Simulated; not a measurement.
{"step": "NH* → H* + N*", "face": "γ-TiAl(110)", "about": "Part of a network of reactions for the thermal atomic layer deposition of TiAl on itself. The slab was cut from the crystal at rev-vdW-DF2's lattice (a = 2.808, c = 4.064 Å), and is 8.4 Å thick, with its lowest 57% of atoms held and Al outermost. Its indices are those of the usual four-atom cell, whose a is √2 times that one. In rev-vdW-DF2 it had the lowest surface energy, by only 1 to 3%, of 8 endings of 5 low-index faces that aren't polar, each in its smallest cell, at chemical potentials midway between those of the film's equilibria with its two neighbouring solids. In rev-vdW-DF2's tests of this slab with Cl, CO and an adatom, a finer k-mesh than the energies' moved an energy of adsorption by up to 0.02 eV (1.3%), a wider cell (where the site was the same) by 0.02 eV (1.4%), and more held layers by 0.09 eV (6.0%), where the percentages are of those energies' mean size. The film is taken to be this form of the crystal, though it may grow in another, or be amorphous. The clean slab has no moment in rev-vdW-DF2, but r²SCAN+rVV10 has a magnetic state that is 5 meV an atom lower, which isn't used.", "method": "Plane-wave PAW DFT in our DFT code. rev-vdW-DF2 made the structures and vibrations, from starts that learned potentials proposed, and r²SCAN+rVV10, optB88-vdW and RPBE are single points on those structures. optB88-vdW is close kin to rev-vdW-DF2, so their agreement shows little, and RPBE has no dispersion, so it binds large fragments too weakly. A star marks what is adsorbed. Each fragment is alone in its cell on a clean face, where a film that grows is crowded and rough. Energies are electronic, with no zero-point energy unless they say so. The slab is Al48Ti36, with its lowest 48 atoms held, in a cell of 1.37 nm² by 22.5 Å, with a dipole correction. Its k-mesh is 2×2 shifted for structures and 3×3 for energies, which are extrapolated from a Gaussian smearing of 0.2 eV. Each energy had a search for lower electronic states. rev-vdW-DF2's also tested for a magnet, and the other methods have spin only where it found one. Wavenumbers are with the slab held still, so by the reduced mass the stretch of a bond to one of its atoms is too low, by up to about half where that atom is much the lighter. Reactants and products are each at their lowest found, and apart, from runs that aren't among those timed here. Atoms count as bonded within 1.22 times the sum of their covalent radii plus 0.1 Å, and hollows of different stacking aren't told apart.", "search": "The learned potential PET-MAD began 18 scans and 40 guesses with the bonds half made, and refined the lowest, which it also tried at 24 other places. Another learned potential climbed from 32 copies of the lowest tops. DFT tried 2 of the lowest paths, and a lower one may exist. Moves between sites and conformers are taken to be faster than the step. One calculator jumped between all these structures, which is the likely cause of any warning on its trajectory's energy.", "known_errors": ["Against 15 barriers of small molecules on Ru, Rh, Ir and NiAl, derived from measurements (three are those of functionals that match molecular beams, one of them RPBE), the mean absolute error was 0.41 eV (46% of the mean size) in rev-vdW-DF2, 0.50 (55%) in r²SCAN+rVV10, 0.35 (39%) in optB88-vdW and 0.16 (18%) in RPBE. On average rev-vdW-DF2 put the 7 from the gas 0.56 eV (77%) too low, the 5 splittings on the surface 0.29 eV (31%) too low and the 3 recombinations 0.28 eV (22%) too high. In rev-vdW-DF2, 29 differences between them of over 0.2 eV (0.87 on average) were 58% off, and 86% had the right sign. So rev-vdW-DF2 missed our pass mark (0.2 eV and 25%, with differences under 50% off and 85% right in sign). RPBE met it. Trends between faces are barely tested. No measured case had a halogen, a precursor or a large ligand, or was on Mo or a silicide.", "A random 162 steps were searched again on PET-MAD alone, about three times as hard and from another seed. In rev-vdW-DF2 its top was over 0.1 eV lower (about 14% of a typical barrier) in 24, and that much higher in 11. Only 10 of the lower ones were converged saddles that lead to the products, and those were at most 0.5 eV lower.", "As a test of the program alone, VASP made r²SCAN+rVV10 single points on the same structures for 1099 steps of smaller fragments without spin. Its barriers differed from our DFT code's by a mean 0.004 eV (0.6% of their mean size), and by at most 0.03."], "outcome": "The top is a saddle that was converged on DFT's forces, with a negative curvature along its mode. DFT relaxations from its two sides gave the structures before and after it. Those could stop at 0.05 eV/Å, so either may be a shelf and no true minimum.", "top_above_the_reactants_eV": {"rev-vdW-DF2": 0.95, "r²SCAN+rVV10": 1.03, "optB88-vdW": 0.96, "RPBE": 0.98, "range": "0.08 eV, 8% of their mean size (0.08 eV without RPBE)"}, "reaction_energy_eV": {"rev-vdW-DF2": -0.74, "r²SCAN+rVV10": -0.8, "optB88-vdW": -0.78, "RPBE": -0.61, "range": "0.19 eV, 26% of their mean size (0.06 eV without RPBE)", "signs": "agree"}, "rates": {"about": "By transition-state theory, at kT/h over the highest in free energy of the top and the two sides, with no tunnelling, diffusion or count of equivalent paths. Where two fragments meet, a constant is per site, and is to be multiplied by both coverages. The adsorbate's atoms vibrate harmonically on a rigid slab, with imaginary modes and those under 50 cm⁻¹ raised to that, which understates the entropy of what is loosely bound.", "°C": [200, 300, 400], "forward": {"rev-vdW-DF2_zero_point_change_to_the_top_eV": -0.17, "rev-vdW-DF2_prefactor_over_the_top_at_300_°C_per_s": "9.5e+12", "log10_rate_constant_per_s": {"rev-vdW-DF2": [4.6, 6.1, 7.2], "r²SCAN+rVV10": [3.8, 5.4, 6.6], "optB88-vdW": [4.5, 6.0, 7.1], "RPBE": [4.3, 5.9, 7.0], "range": [0.8, 0.7, 0.6], "range_without_RPBE": [0.8, 0.7, 0.6]}}, "backward": {"rev-vdW-DF2_zero_point_change_to_the_top_eV": -0.07, "rev-vdW-DF2_prefactor_over_the_top_at_300_°C_per_s": "1.6e+13", "log10_rate_constant_per_s": {"rev-vdW-DF2": [-4.1, -1.0, 1.2], "r²SCAN+rVV10": [-5.6, -2.3, 0.1], "optB88-vdW": [-4.6, -1.4, 0.8], "RPBE": [-3.0, -0.1, 1.9], "range": [2.6, 2.2, 1.8], "range_without_RPBE": [1.5, 1.3, 1.1]}}}, "in_rev-vdW-DF2": {"apart": {"NH*": "N to 2 Al and 2 Ti", "H*": "H to 1 Al and 2 Ti", "N*": "N to 2 Al and 2 Ti"}, "along_the_path": {"before": {"eV_against_the_top_on_the_structures_mesh": -0.95, "parting_N1–H2_Å": 1.03, "bonded": "N to 2 Al and 2 Ti"}, "top": {"eV_against_the_top_on_the_structures_mesh": 0.0, "parting_N1–H2_Å": 1.46, "bonded": "N to 2 Al and 2 Ti; H to 1 Ti"}, "after": {"eV_against_the_top_on_the_structures_mesh": -1.62, "parting_N1–H2_Å": 2.88, "bonded": "N to 2 Al and 2 Ti; H to 1 Al and 2 Ti"}}, "at_the_top": {"bonds_to_the_slab_Å": {"N1–Al(s)": [1.95, 1.96], "N1–Ti(s)": [2.05, 2.19], "H2–Ti(s)": [1.85]}, "bader_charge_e": -2.13, "bader_charges_e": {"N1": -1.9, "H2": -0.23}, "work_function_eV": {"clean": 4.29, "with_it": 4.25}, "d_band_centre_of_the_bonded_atoms_when_clean_eV": 1.13, "largest_move_of_a_slab_atom_Å": 0.2, "wavenumbers_cm-1": "1328i 283 409 529 555 1282", "structure_Å": "N1 0.00 0.00 0.20; H2 -0.37 1.40 0.36; Ti(s) 0.03 1.45 -1.45; Ti(s) 0.01 -1.36 -1.34; Al(s) 1.95 -0.01 0.17; Al(s) -1.96 -0.07 0.17"}}, "run_times": ["a search for a fragment's poses with the learned potential PET-MAD (86 atoms): 223 s on 16 vCPUs (Intel Xeon).", "a search for a step's saddles with the learned potential PET-MAD (86 atoms): 575 s on 16 vCPUs (Intel Xeon).", "rev-vdW-DF2 search for a saddle and its ends in our DFT code, with the learned potential PET-MAD choosing the steps (86 atoms): 700 s on 16 vCPUs (Intel Xeon).", "rev-vdW-DF2 relaxation of a slab in our DFT code (84 atoms): 24 s on 16 vCPUs (AMD EPYC).", "rev-vdW-DF2 single point on a slab in our DFT code, with a search for lower electronic states, 3 runs (84 to 86 atoms): 16 to 269 s each on 16 vCPUs (AMD EPYC, Intel Xeon).", "r²SCAN+rVV10 single point on a slab in our DFT code, with a search for lower electronic states, 2 runs (84 to 86 atoms): 80 to 395 s each on 16 vCPUs (AMD EPYC, Intel Xeon).", "optB88-vdW single point on a slab in our DFT code, with a search for lower electronic states, 2 runs (84 to 86 atoms): 35 to 52 s each on 16 vCPUs (AMD EPYC).", "RPBE single point on a slab in our DFT code, with a search for lower electronic states, 2 runs (84 to 86 atoms): 23 to 31 s each on 16 vCPUs (AMD EPYC).", "searches for saddles and their ends with a learned potential, and not DFT (86 atoms): 17 s on one shared H100.", "rev-vdW-DF2 force constants of an adsorbate by finite differences in our DFT code (86 atoms): 196 s on 16 vCPUs (AMD EPYC)."]}